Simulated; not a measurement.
{"fragment": "CH3CH2OH", "formula": "C2H6O", "covered_by": "F*, 12 in the cell, or 11.8 a nm²", "face": "Ru(0001)", "about": "Part of a network of reactions for the thermal atomic layer deposition of Ru on itself. The slab was cut from the crystal at rev-vdW-DF2's lattice (a = 2.711, c = 4.276 Å), and is 6.4 Å thick, with its lowest 50% of atoms held. In rev-vdW-DF2's tests of this slab with Cl, CO and an adatom, a finer k-mesh than the energies' moved an energy of adsorption by up to 0.01 eV (0.5%), a wider cell (where the site was the same) by 0.01 eV (0.6%), and more held layers by 0.07 eV (3.3%), where the percentages are of those energies' mean size.", "method": "Plane-wave PAW DFT in our DFT code. rev-vdW-DF2 made the structures and vibrations, from starts that learned potentials proposed, and r²SCAN+rVV10, optB88-vdW and RPBE are single points on those structures. optB88-vdW is close kin to rev-vdW-DF2, so their agreement shows little. RPBE has no dispersion, so it binds large fragments too weakly, to the slab and to each other. A star marks what is adsorbed. Energies are electronic, with no zero-point energy unless they say so. PET-MAD ran with D3 dispersion. The slab is Ru64, with its lowest 32 atoms held, in a cell of 1.02 nm² by 25 Å, with a dipole correction. Its k-mesh is 2×2 shifted for structures and 3×3 shifted for energies, which are extrapolated from a Gaussian smearing of 0.2 eV. Each energy had a search for lower electronic states. rev-vdW-DF2's also tested for a magnet, and the other methods have spin only where it found one. In a bond or a structure the slab's atoms are marked (s) and the layer's (l), and z is from the slab's highest atom under the layer alone. Atoms count as bonded within 1.22 times the sum of their covalent radii plus 0.1 Å, and hollows of different stacking aren't told apart. Wavenumbers are with the slab held still, so by the reduced mass the stretch of a bond to one of its atoms is too low, by up to about half where that atom is much the lighter. The layer is held still too, so the stretch of a heavy atom's bond to one of its light atoms can be several times too low. The layer's copies are spectators, and whatever the equation names is added to them. Every structure has that same count, which stay whole on the slab but are arranged anew, and its energy is taken against the layer alone, as its own search arranged it, which needn't be the lowest way. What is added can squeeze the spectators into the rest of a small cell, which can cost more than on a wide face at this coverage. Only a metal atom that is added, bare or in a complex, may bond to spectators, and not if one of its ligands is their like. Any other bond to one counts as another species, and so as another step. Whether such a layer would form, or last at a process's temperature, isn't tested here.", "the_layer_alone_in_rev-vdW-DF2": {"copies_by_their_bonds": {"F to 3 Ru": 8, "F to 1 Ru": 4}}, "known_errors": ["Against 9 binding energies of H, O and small molecules on Ru, Rh and Ir, derived from measurements, the mean absolute error was 0.33 eV (29% of the mean size) in rev-vdW-DF2, 0.49 (43%) in r²SCAN+rVV10, 0.33 (29%) in optB88-vdW and 0.29 (25%) in RPBE. In rev-vdW-DF2, all of them were too strong. RPBE's error is mostly that of NH₃ and two alkanes, which it binds too weakly or not at all. In rev-vdW-DF2, 7 differences between them of over 0.2 eV (0.61 on average) were 25% off, and 100% had the right sign. So rev-vdW-DF2 missed our pass mark (0.2 eV and 25%, with differences under 50% off and 85% right in sign). Trends between faces are barely tested. No measured case had a halogen, a precursor or a large ligand, or was on Mo or a compound.", "That check is of clean faces. Among spectators only two values were checked, water's binding among O on Ru and CO's barrier to burning among O on Rh (with 0.44 of a layer, against the measured 0.5), and the mean absolute error was 0.18 eV (20% of the mean size) in rev-vdW-DF2, 0.33 (37%) in r²SCAN+rVV10, 0.18 (21%) in optB88-vdW and 0.27 (30%) in RPBE. These are too few for a pass.", "A lower arrangement may exist. A fragment that is no step's reactant has seldom had such a start.", "Of 161 random states and tops on covered faces, a search twice as long from another seed found one lower by over 0.1 eV for 29 (18%), by 1.12 eV at most, and only a higher one for 25. It found one for 1 of the 2 that had none.", "In 14 random cases with no spin in the narrower cells, VASP's r²SCAN+rVV10 gave the saddles' heights over their two ends within 0.008 eV of this program's on average (1.0% of their mean size), and 0.04 eV at worst."], "search": "The learned potential PET-MAD relaxed 72 starts, and then 32 changes to the lowest. Another learned potential relaxed the lowest again. DFT relaxed 4 of the proposed structures.", "reaction": "CH3CH2OH(g) → CH3CH2OH*", "its_energy_eV": {"covered": {"rev-vdW-DF2": -1.56, "r²SCAN+rVV10": -1.65, "optB88-vdW": -1.64, "RPBE": -0.57, "range": "1.08 eV, 80% of their mean size (0.09 eV without RPBE)", "signs": "agree"}, "clean": {"rev-vdW-DF2": -0.83, "r²SCAN+rVV10": -1.02, "optB88-vdW": -0.88, "RPBE": -0.03}}, "rise_from_the_clean_face_eV": {"rev-vdW-DF2": -0.73, "r²SCAN+rVV10": -0.64, "optB88-vdW": -0.77, "RPBE": -0.55, "range": "0.22 eV, 33% of their mean size (0.13 eV without RPBE)", "signs": "agree"}, "in_rev-vdW-DF2": {"bonded": "O to 1 Ru", "bonded_on_the_clean_face": "O to 1 Ru", "bonds_to_the_slab_Å": {"O8–Ru(s)": [2.06]}, "own_bonds_Å": {"C1–H2": 1.1, "C1–H3": 1.1, "C1–H4": 1.1, "C1–C5": 1.51, "C5–H6": 1.09, "C5–H7": 1.1, "C5–O8": 1.47, "O8–H9": 1.01}, "bader_charge_e": 0.25, "bader_charges_e": {"C1": 0.03, "H2": 0.05, "H3": 0.03, "H4": 0.02, "C5": 0.42, "H6": 0.07, "H7": 0.05, "O8": -1.05, "H9": 0.64}, "work_function_eV": {"the_layer_alone": 7.5, "with_it": 6.67}, "wavenumbers_cm-1": "52 89 132 164 207 245 301 520 610 799 844 974 1076 1119 1259 1335 1365 1393 1432 1436 1451 2949 2967 3007 3016 3042 3062", "to_the_nearest_spectators_Å": ["H9–F(l) 1.59", "H6–F(l) 2.44", "H6–F(l) 2.77"], "structure_Å": "C1 0.00 0.00 4.37; H2 -0.96 0.47 4.13; H3 0.42 0.49 5.27; H4 -0.16 -1.06 4.61; C5 0.98 0.16 3.23; H6 1.11 1.21 2.96; H7 1.95 -0.30 3.44; O8 0.43 -0.50 2.05; H9 -0.01 -1.38 2.28; Ru(s) 0.52 -0.34 0.00; F(l) -0.79 -2.71 1.92; F(l) -0.86 2.14 1.87; F(l) 1.71 3.56 1.61"}, "run_times": ["a search for a fragment's layers with the learned potential PET-MAD (88 atoms): 1,569 s on 16 vCPUs (AMD EPYC).", "anneals by molecular dynamics, and relaxations with a learned potential, and not DFT (76 atoms): 120 s on one shared H100.", "relaxations with a learned potential, and not DFT, 2 runs (76 to 85 atoms): 2 s each on one shared H100.", "rev-vdW-DF2 relaxation of a slab in our DFT code, 8 runs (76 to 85 atoms): 44 to 339 s each on 16 vCPUs (AMD EPYC, Intel Xeon).", "rev-vdW-DF2 single point on a slab in our DFT code, with a search for lower electronic states, 4 runs (76 to 85 atoms): 115 to 947 s each on 16 vCPUs (AMD EPYC, Intel Xeon).", "a search for a fragment's poses with the learned potential PET-MAD (73 atoms): 153 s on 16 vCPUs (AMD EPYC).", "a search for a fragment's poses among spectators with the learned potential PET-MAD (85 atoms): 318 s on 16 vCPUs (AMD EPYC).", "r²SCAN+rVV10 single point on a slab in our DFT code, with a search for lower electronic states, 2 runs (76 to 85 atoms): 130 to 226 s each on 16 vCPUs (AMD EPYC).", "optB88-vdW single point on a slab in our DFT code, with a search for lower electronic states, 2 runs (76 to 85 atoms): 89 to 162 s each on 16 vCPUs (Intel Xeon).", "RPBE single point on a slab in our DFT code, with a search for lower electronic states, 2 runs (76 to 85 atoms): 51 to 73 s each on 16 vCPUs (AMD EPYC, Intel Xeon).", "rev-vdW-DF2 force constants of an adsorbate by finite differences in our DFT code, 2 runs (85 atoms): 658 to 945 s each on 16 vCPUs (Intel Xeon)."]}